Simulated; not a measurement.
{"formula": "Cu2ZnSnSeS3", "space_group": "P1", "property": "point defect", "of": {"defect": "F on S's site", "site": ["S", "1a", 0.8604, 0.8702, 0.2272]}, "method": {"name": "DD-RSH-CAM supercell at one k-point, with the atoms held where r²SCAN left them after a search in PBEsol, and corrected for its size", "program": "VASP 6.6.1, with our DFT code for the band gap and the permittivities, and pydefect 0.10.1 for the correction", "known_error": "Seventeen donors' levels were 0.19 eV from measured ones on average, but the six deeper than 0.1 eV were 0.4 off and the worst 1.7."}, "notes": ["Those differ slightly, which adds to the error of any difference between the runs, and can by itself fail a check.", "Charges from +1 to −3 were calculated, in a supercell of 48 atoms whose images lie 10.3 Å apart. There, at one mean-value k-point, away from Γ, VASP relaxed 21 defect structures with PBEsol, and then, with r²SCAN, the best at each charge that the defect held. A relaxation stops, often at its first step in the second functional, once it is predicted to gain under 4 meV more in the first or 8 meV in the second, and that gain is counted. One that runs out of steps may have up to 50 meV left. The size correction (after Kumagai and Oba) uses a static permittivity of 11.3 to 12.0 by axis, from our DFT code's perturbation theory with r²SCAN. That functional gives this crystal a direct gap of only 0.37 eV, so the permittivity is a rough one, from a coarse k-mesh that avoids the points of high symmetry. Of three sites it is on the one that is lowest at a charge of +1, by 0.00 and 0.00 eV in PBEsol. Its other charges were started only there, and on another site its levels may differ.", "Only the nearest neighbours are listed, so longer bonds may be left out.", "The remaining notes are on the crystal's structure and ground state.", "r²SCAN puts Cu's and Ag's filled d levels too high, so such a compound's gap is typically 0.6 to 1.1 eV too narrow, and can close."], "caution": "Some of these results are doubtful; see the notes after them.", "values": {"host_band_gap_eV": 1.54, "stable_charges": [1, -1], "transition_levels": [{"charges": "+1/-1", "above_valence_band_eV": 1.17, "below_conduction_band_eV": 0.38}]}, "structure": {"cell": {"a": 5.484, "b": 5.479, "c": 6.722, "alpha": 114.16, "beta": 114.22, "gamma": 89.84}, "sites": [["Cu", "1a", 0, 0, 0], ["Cu", "1a", 0.2061, 0.736, 0.4715], ["Zn", "1a", 0.4732, 0.5179, 0.9916], ["Sn", "1a", 0.7311, 0.2601, 0.4845], ["Se", "1a", 0.5979, 0.1151, 0.7468], ["S", "1a", 0.1143, 0.6496, 0.7428], ["S", "1a", 0.3364, 0.3847, 0.2277], ["S", "1a", 0.8604, 0.8702, 0.2272]], "relaxed_in": "r²SCAN", "starting_structure": "a calculated one from the Materials Project"}, "ground_state": {"method": "r²SCAN", "program": "our DFT code", "energy_above_hull_meV_per_atom": 13, "magnetic_order": "none"}, "notes_on_the_results": {"notes": ["VASP then ran DD-RSH-CAM on four of the defect's structures and on the perfect cell, with the atoms held. Those are the states that were stable in r²SCAN or might become so, and the hybrid hasn't tested any other charge. The valence-band top is the perfect cell's highest level, moved by r²SCAN's step from its k-point to the true top, and the gap of 1.5 eV is DD-RSH-CAM's by our DFT code. These values leave out spin–orbit coupling, which hardly changes the ground state's gap. DD-RSH-CAM's share of exact exchange falls from 100% at short range to 10% at long range, which is the inverse of the crystal's electronic permittivity, and is half way between at 0.4 Å. In our tests DD-RSH-CAM gives Cu₂O its measured gap, but makes those of CuCl, CuBr and CuI 0.5 to 0.8 eV too wide.", "As the Fermi level rises through the gap, the defect's charge goes from +1 to −1. (+1/−1) lies 1.17 eV above the valence-band top and 0.38 eV below the conduction-band bottom. It takes more than one electron at once (negative U), and there the charge 0 lies 0.17 eV higher.", "Counting from the valence-band top, the study from r²SCAN's energies, in HSE06's gap of 1.2 eV, has (+1/−1) at 0.77 eV. That puts (+1/−1) 0.39 eV below HSE06's conduction-band bottom.", "At a charge of +1, it has 1 Sn at 2.07 Å and 1 Zn at 2.12 Å, where S had 2 Cu at 2.30 Å, 1 Zn at 2.35 Å and 1 Sn at 2.46 Å (of which 2 Cu are now 3.45 Å away), and lies 0.8 Å off the site. At a charge of −1, it has 1 Zn at 1.94 Å and 1 Cu at 2.23 Å, where S had 2 Cu at 2.30 Å, 1 Zn at 2.35 Å and 1 Sn at 2.46 Å (of which 1 Cu is now 3.66 Å away and 1 Sn is now 2.66 Å away), and lies 1.0 Å off the site.", "Not every starting structure settled in the search for a distortion that traps an electron at a charge of +1, so a lower state at a charge of 0 may have been missed."]}, "run_times": {"this_property": ["Our DFT code, r²SCAN DFPT permittivity and Born charges with their ground state (8 atoms, 294 k-points, further k-points of its own for the field's response): 3.7 min on 16 vCPUs (AMD EPYC).", "Our DFT code, RPA@r²SCAN dielectric matrix at one q-point with its ground state (8 atoms, 4 k-points, 687 empty bands, 150 eV screening cutoff): 18 s on 16 vCPUs (AMD EPYC).", "Our DFT code, DD-RSH-CAM single point (8 atoms, 100 k-points): 3.1 min on 16 vCPUs (AMD EPYC).", "Our DFT code, DD-RSH-CAM's screened stand-in single point with band energies (8 atoms, 100 k-points, bands at 2 k-points): 3.2 min on 16 vCPUs (AMD EPYC).", "Our DFT code, r²SCAN single point (8 atoms, 72 k-points): 13 s on 4 vCPUs (AMD EPYC).", "Our DFT code, HSE06 single point with band energies (8 atoms, 100 k-points, bands at 2 k-points): 2.4 min on 16 vCPUs (AMD EPYC).", "Our DFT code, r²SCAN single point with band energies (8 atoms, 160 k-points, bands at 4 k-points): 27 s on 4 vCPUs (AMD EPYC).", "Our DFT code, r²SCAN DFPT permittivity and Born charges with their ground state (8 atoms, 4×4×4 k-mesh): 95 s on 16 vCPUs (AMD EPYC).", "Our DFT code, r²SCAN DFPT Γ-point phonons with their ground state (8 atoms, 4×4×4 k-mesh): 40 s on 16 vCPUs (AMD EPYC).", "pydefect, finite-size charge corrections, 34 runs: 2 to 4 s each on 4 vCPUs, summing to 79 s.", "Its runs, timed or not, include those on the perfect crystal, and the semilocal search for the defect's structures."]}}